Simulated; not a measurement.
{"formula": "C6H6N2O3", "space_group": "P-1", "property": "spin–orbit splittings at the band edges", "method": {"name": "r²SCAN with spin–orbit coupling", "program": "dft", "known_error": "In our tests on 11 semiconductors with no atom heavier than tellurium, r²SCAN's split-off energies were typically 5% under the measured ones (in Carrier and Wei, arXiv:cond-mat/0403409), while its gaps are usually too narrow, and its spin splittings have had only one test against measurement (Sakano et al., arXiv:1205.3005)."}, "notes": ["The bands, and so the gap, were made self-consistent with spin–orbit coupling, with no atom moved.", "The crystal has an inversion, which with time reversal keeps every level twofold, so no band's spins are split.", "Coordinates of k are in the reciprocal axes of the conventional cell.", "The remaining notes are on the crystal's structure and ground state.", "In a crystal of molecules, the gap in r²SCAN+rVV10 was typically 35 to 45% narrower than by G₀W₀ in our tests."], "structure": {"cell": {"a": 7.169, "b": 7.257, "c": 7.723, "alpha": 106.17, "beta": 103.65, "gamma": 115.61}, "sites": [["C", "2i", 0.0653, 0.1347, 0.3718], ["C", "2i", 0.2015, 0.4214, 0.6767], ["C", "2i", 0.3024, 0.9493, 0.1882], ["C", "2i", 0.3899, 0.3898, 0.6623], ["C", "2i", 0.4034, 0.4876, 0.1913], ["C", "2i", 0.42, 0.1393, 0.3893], ["H", "2i", 0.1408, 0.7592, 0.5356], ["H", "2i", 0.1609, 0.7981, 0.1778], ["H", "2i", 0.2302, 0.9938, 0.0775], ["H", "2i", 0.2646, 0.5076, 0.1985], ["H", "2i", 0.3771, 0.361, 0.058], ["H", "2i", 0.4255, 0.9129, 0.1555], ["O", "2i", 0.0659, 0.0179, 0.7912], ["O", "2i", 0.2037, 0.5547, 0.8141], ["O", "2i", 0.3757, 0.7607, 0.5113], ["N", "2i", 0.0182, 0.2649, 0.4981], ["N", "2i", 0.2968, 0.2115, 0.4717]], "relaxed_in": "r²SCAN+rVV10", "starting_structure": "a measured one from the Crystallography Open Database"}, "values": {"r²SCAN_gap_without_the_coupling_eV": 3.48, "r²SCAN_gap_with_the_coupling_eV": 3.48, "valence_top_at": "near k = (0.38, 0.13, −0.29)", "conduction_bottom_at": "near k = (0.15, −0.29, 0.04)", "valence_spin_splitting_meV": 0, "valence_spin_splitting_coefficient_α_eV_Å": 0, "conduction_spin_splitting_meV": 0, "conduction_spin_splitting_coefficient_α_eV_Å": 0}, "ground_state": {"method": "r²SCAN+rVV10", "program": "dft", "energy_above_hull_meV_per_atom": 199, "magnetic_order": "none"}, "notes_on_the_results": {"notes": ["Without the coupling, neither edge is a threefold level that lies clear of the other bands, so no split-off energy is given.", "The remaining notes are on the crystal's structure and ground state.", "Its volume ends 5% smaller than in the measured structure from which it began. The calculation leaves out thermal and zero-point expansion."]}, "run_times": {"this_property": ["r²SCAN single point, 2 runs (34 atoms): 6 s (36 k-points) and 12 s (150 k-points) on 16 vCPUs (AMD EPYC).", "r²SCAN single point with band energies, 3 runs (34 atoms, 36 k-points): from 7 s (bands at 15 k-points) to 10 s (bands at 114 k-points) on 16 vCPUs (AMD EPYC), summing to 25 s.", "r²SCAN+SOC single point with band energies (34 atoms, 36 k-points, with a search for the band edges over many further k-points): 16 s on 16 vCPUs (AMD EPYC).", "Together these used 16 vCPU-minutes."]}}